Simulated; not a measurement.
{"formula": "TiPd4Cu5", "space_group": "P-1", "property": "relaxed structure and formation energy", "method": {"name": "r²SCAN", "program": "dft", "known_error": "On alloys and other crystals with few anions or none in our tests, it missed measured formation enthalpies by 0.05 eV per atom and volumes by 1.5% on average. Its competing phases and elements may have used any of our builds. Put on one zero, their energies agreed within 0.13 meV per atom in nine of ten, but about one magnetic run in fifty ended in another state."}, "notes": ["A learned potential took the relaxation's first steps, and DFT finished it. No distortion of lower symmetry was looked for, except any that an order of spins or orbitals brings, so the crystal may be unstable against one.", "The hull is built from a list of measured and predicted phases of these elements, in the same method. Most of those were relaxed by a learned potential and then loosely by DFT, which in a few left the potential's cell as it was.", "In our tests the cohesive energies of 22 transition metals missed by 0.4 eV per atom on average, and a compound carries its elements' errors in proportion.", "The states at the Fermi level are averaged over about 0.1 eV.", "A label such as Pd1 counts that element's sites, in the structure's order.", "The formation energy is relative to ω-Ti (lower in r²SCAN than its usual form), fcc Pd (ferromagnetic in r²SCAN, unlike the real metal; the moments lower that metal by about 10 meV per Pd atom) and fcc Cu.", "Our list of phases has no other structure of this formula, so none was compared."], "structure": {"cell": {"a": 4.48, "b": 5.295, "c": 6.069, "alpha": 76.39, "beta": 74.37, "gamma": 77.28}, "sites": [["Ti", "1a", 0, 0, 0], ["Pd", "2i", 0.1853, 0.2953, 0.6118], ["Pd", "2i", 0.3813, 0.103, 0.2043], ["Cu", "1c", 0, 0.5, 0], ["Cu", "2i", 0.2133, 0.7859, 0.6001], ["Cu", "2i", 0.4142, 0.594, 0.1917]], "relaxed_in": "r²SCAN", "before_relaxation": {"source": "a calculated one from the Alexandria database", "space_group": "P-1", "cell": {"a": 4.552, "b": 5.357, "c": 6.117, "alpha": 76.54, "beta": 74.58, "gamma": 76.85}, "sites": [["Ti", "1a", 0, 0, 0], ["Pd", "2i", 0.1863, 0.2953, 0.6121], ["Pd", "2i", 0.382, 0.1035, 0.2031], ["Cu", "1c", 0, 0.5, 0], ["Cu", "2i", 0.2124, 0.7874, 0.5997], ["Cu", "2i", 0.4119, 0.5946, 0.1925]]}}, "values": {"formation_energy_eV_per_atom": -0.252, "energy_above_hull_meV_per_atom": 52, "cohesive_energy_eV_per_atom": 4.31, "band_gap_eV": 0.0, "states_at_fermi_level_per_eV_per_atom": 0.41, "unenhanced_sommerfeld_coefficient_mJ_per_K2_per_mol_of_atoms": 0.97, "density_g_per_cm3": 9.89, "volume_Å3_per_atom": 13.28, "magnetic_order": "none", "dimensions_of_bonding": 3, "is_polar": false, "nearest_neighbours_Å": {"Ti–Pd": 2.54, "Cu–Cu": 2.56}, "neighbours": {"Ti": "6 Pd (2 at 2.54, 2 at 2.57 and 2 at 2.71 Å) and 6 Cu (2 at 2.65 and 4 at 2.77 Å) [cuboctahedron]", "Pd1": "1 Ti at 2.54 Å, 8 Cu at 2.61 to 2.73 Å and 3 Pd (2 at 2.75 and 1 at 2.78 Å) [cuboctahedron]", "Pd2": "2 Ti at 2.57 and 2.71 Å, 7 Cu at 2.60 to 2.68 Å and 3 Pd (1 at 2.75, 1 at 2.78 and 1 at 2.80 Å) [cuboctahedron]", "Cu1": "6 Cu (2 at 2.56, 2 at 2.60 and 2 at 2.62 Å), 2 Ti at 2.65 Å and 4 Pd at 2.68 Å [cuboctahedron]", "Cu2": "4 Cu at 2.60 to 2.88 Å, 7 Pd at 2.60 to 2.69 Å and 1 Ti at 2.77 Å [cuboctahedron]", "Cu3": "5 Cu at 2.56 to 2.75 Å, 6 Pd at 2.61 to 2.73 Å and 1 Ti at 2.77 Å [cuboctahedron]"}, "lowest_mixture_of_other_formulas": [{"formula": "TiPd3", "space_group": "P6_3/mmc", "share_of_atoms": 0.4, "formation_energy_eV_per_atom": -0.658, "structure_is_from": "the Materials Project"}, {"formula": "PdCu3", "space_group": "P4/mmm", "share_of_atoms": 0.4, "formation_energy_eV_per_atom": -0.102, "structure_is_from": "the Materials Project"}, {"formula": "Cu", "share_of_atoms": 0.2}], "energy_above_that_mixture_meV_per_atom": 52}, "notes_on_the_results": {"notes": ["No lower state came from starting with parallel or opposed spins."]}, "run_times": {"relaxation_and_ground_state": ["The learned potential PET-MAD, first guess at the structure, which DFT may not use (10 atoms): 15 s on 4 vCPUs (Intel Xeon).", "r²SCAN single point, 2 runs (10 atoms): 32 s (80 k-points, spin-polarised) and 32 s (240 k-points, light settings) on 4 vCPUs (Intel Xeon).", "r²SCAN single point, 11 runs: from 6 s (10 atoms, 288 k-points, light settings) to 78 s (10 atoms, 672 k-points) on 16 vCPUs, summing to 4.3 min.", "r²SCAN relaxation (10 atoms, 288 k-points, 6 steps): 31 s on 16 vCPUs (Intel Xeon).", "r²SCAN single point with band energies (10 atoms, 378 k-points, bands at 859 k-points): 22 s on 16 vCPUs (AMD EPYC).", "Together these used 88 vCPU-minutes."]}}